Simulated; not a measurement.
{"formula": "Y3Ni2Cu4", "space_group": "C2/m", "property": "Bader charges", "method": {"name": "r²SCAN, with Bader's analysis of the density", "program": "our DFT code", "known_error": "In our tests on over 100 crystals, our DFT code's and VASP's mean charges of an element differed by 0.01 e in the median, and by about 0.3 e at most, in perchlorates, where our DFT code's match a calculation with all the electrons."}, "notes": ["A Bader charge is not an oxidation state: in a salt it's usually smaller, and in an alloy it also counts how the atoms share the space.", "Our own script averages the atoms' charges, and gives any maximum of the density on a bond between two like atoms of a non-metal or metalloid to those atoms.", "Electrons between the atoms, as in an electride, count as an atom's unless the density has a maximum there."], "values": {"mean_charges_e": {"Y": 1.69, "Ni": -0.96, "Cu": -0.79}, "mean_basin_volumes_Å3": {"Y": 15.5, "Ni": 19.3, "Cu": 18.7}}, "structure": {"cell": {"a": 10.256, "b": 4.093, "c": 8.007, "beta": 107.88}, "sites": [["Y", "2a", 0, 0, 0], ["Y", "4i", 0.3281, 0, 0.3403], ["Ni", "4i", 0.3939, 0, 0.7261], ["Cu", "4i", 0.0498, 0, 0.3833], ["Cu", "4i", 0.2796, 0, 0.9425]], "relaxed_in": "r²SCAN", "starting_structure": "a calculated one from the Alexandria database"}, "ground_state": {"method": "r²SCAN", "program": "our DFT code", "energy_above_hull_meV_per_atom": 26, "magnetic_order": "none"}, "run_times": {"this_property": ["Our DFT code, r²SCAN single point with Bader charges (9 atoms, 576 k-points): 18 s on 16 vCPUs (AMD EPYC)."]}}